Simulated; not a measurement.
{"formula": "UAsS", "space_group": "P4/nmm", "property": "Bader charges", "method": {"name": "r²SCAN, with Bader's analysis of the density", "program": "our DFT code", "known_error": "In our tests on over 100 crystals, our DFT code's and VASP's mean charges of an element differed by 0.01 e in the median, and by about 0.3 e at most, in perchlorates, where our DFT code's match a calculation with all the electrons."}, "notes": ["A Bader charge is not an oxidation state: in a salt it's usually smaller, and in an alloy it also counts how the atoms share the space.", "Our own script averages the atoms' charges, and gives any maximum of the density on a bond between two like atoms of a non-metal or metalloid to those atoms.", "Electrons between the atoms, as in an electride, count as an atom's unless the density has a maximum there.", "The values leave out spin–orbit coupling.", "The remaining notes are on the crystal's structure and ground state.", "A partly filled 5f shell has several states in r²SCAN, and a calculation can end in one that is up to 0.1 eV per atom above the lowest, with another gap and another ranking of the magnetic orders. In our tests, r²SCAN's volumes for metals with moments on uranium ran from 4% too small to 7% too large.", "DFT can miss strong correlation in the 5f bands of uranium, so the real states at the Fermi level may be quite different.", "r²SCAN can give a metal moments that are too large, or that the real one lacks, and can choose the wrong order."], "caution": "The crystal's structure or ground state is in some doubt; see the notes after the results.", "structure": {"origin_choice": 2, "cell": {"a": 3.907, "c": 8.424}, "sites": [["U", "2c", 0.25, 0.25, 0.2828], ["As", "2a", 0.75, 0.25, 0], ["S", "2c", 0.25, 0.25, 0.6292]], "relaxed_in": "r²SCAN", "starting_structure": "a measured one from the Crystallography Open Database"}, "values": {"mean_charges_e": {"U": 1.83, "As": -0.58, "S": -1.25}, "mean_basin_volumes_Å3": {"U": 19.7, "As": 21.3, "S": 23.3}}, "ground_state": {"method": "r²SCAN", "program": "our DFT code", "energy_above_hull_meV_per_atom": 0, "magnetic_order": "ferromagnetic", "kind_of_order_is_decided_in_this_method": false}, "notes_on_the_results": {"notes": ["The remaining notes are on the crystal's structure and ground state.", "Its volume ends 5% larger than in the measured structure from which it began, which is beyond the usual error.", "The ground state's moments on uranium are the spins alone, without the orbital moments that spin–orbit coupling brings. The real moments on uranium, and their order, may be quite different, and in many such metals they vanish.", "The magnetic order is undecided, since the lowest states are too close to rank with confidence."]}, "run_times": {"this_property": ["Our DFT code, r²SCAN single point with Bader charges (6 atoms, 648 k-points, spin-polarised): 52 s on 4 vCPUs (AMD EPYC)."]}}